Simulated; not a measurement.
{"formula": "Rb2KRuOF5", "space_group": "I4mm", "property": "refractive index and optical absorption", "method": {"name": "r²SCAN by independent particles, moved to HSE06's gap, without excitons, local fields, phonons or spin–orbit coupling", "program": "dft", "known_error": "We have no test on magnets, and in our tests on 54 other crystals with direct gaps over 1.2 eV, it missed the refractive index measured below the gap by 3% on average."}, "notes": ["The onsets share the error of HSE06's gap. In our one test on a magnet of a 4d or 5d metal HSE06's gap was about 2 eV wider than the measured one, and in 44 magnetic insulators of 3d metals it missed by 0.7 eV on average.", "The remaining notes are on the crystal's structure and ground state.", "r²SCAN can choose the wrong magnetic order, or give one to a crystal that really has none."], "caution": "Some of these results are doubtful; see the notes after them.", "structure": {"cell": {"a": 6.333, "c": 8.867}, "sites": [["Rb", "4b", 0, 0.5, 0], ["K", "2a", 0, 0, 0.2475], ["Ru", "2a", 0, 0, 0.7596], ["O", "2a", 0, 0, 0.9592], ["F", "2a", 0, 0, 0.5292], ["F", "8c", 0.2225, 0.2225, 0.7468]], "relaxed_in": "r²SCAN", "starting_structure": "a calculated one from the Open Quantum Materials Database"}, "values": {"refractive_index_at_long_wavelengths": 1.56, "electronic_permittivity": 2.44, "refractive_index_at_589_nm": 1.58, "refractive_index_at_589_nm_by_polarisation": {"across c": 1.53, "along c": 1.69}, "birefringence_at_long_wavelengths": 0.142, "birefringence_at_589_nm": 0.16, "abbe_number": 44, "onset_of_direct_absorption_at_1_per_μm_eV": 3.79, "onset_above_band_gap_eV": 0.48, "onset_of_direct_absorption_at_10_per_μm_eV": 5.86, "direct_absorption_at_589_nm_per_μm": 0, "efficiency_of_an_ideal_solar_cell_0.5_μm_thick_by_direct_absorption_percent": 0.3}, "ground_state": {"method": "r²SCAN", "program": "dft", "energy_above_hull_meV_per_atom": 9, "magnetic_order": "antiferromagnetic"}, "notes_on_the_results": {"notes": ["Every transition is moved up by 1.75 eV, which makes the least direct gap 3.31 eV, as in HSE06. That is also its band gap.", "The transition across r²SCAN's least direct gap is forbidden or nearly so: its Kane energy 2|p|²/m is under 0.01 eV. The first transition at that point whose mean Kane energy is 1 eV or more lies 2.61 eV higher.", "Direct absorption that is under 1 per μm, but can still matter in a thick piece, begins at the least direct gap of 3.31 eV.", "Up to 10 eV, the mean ε₂, smoothed by 0.1 eV, has 5 peaks, of which the lowest in energy and the most prominent are 0.13 at 3.9 eV, 4.5 at 5.9 eV, 1.1 at 7.3 eV and 4.6 at 9.3 eV.", "The shift exceeds the gap that it corrects, so the strength of the absorption near the edge is uncertain. Where that absorption is strong, the index is uncertain too, even at long wavelengths. In a magnet one shift for all transitions is crude, and those within an ion's own shell, which colour many such crystals, are missing.", "The remaining notes are on the crystal's structure and ground state.", "Without a U, the gap in r²SCAN of a compound with moments on an open d shell can be several times too narrow.", "The ground state leaves out spin–orbit coupling, which is strong on Ru, and can change or remove the moments, and with them the order and any gap."]}, "run_times": {"this_property": ["HSE06 single point (20 atoms, 32 k-points, spin-polarised): 43 s on 16 vCPUs (Intel Xeon).", "r²SCAN single point with independent-particle optics (20 atoms, 108 k-points, 165 bands, k·p interpolation between the k-points, spin-polarised): 84 s on 16 vCPUs (Intel Xeon).", "r²SCAN single point with independent-particle optics (20 atoms, 108 k-points, 1 k-point for the optics, 41 empty bands, spin-polarised): 37 s on 16 vCPUs (Intel Xeon).", "Together these used 44 vCPU-minutes."]}}